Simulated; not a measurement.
{"formula": "Ag2MgSnSe4", "space_group": "I-4", "property": "orbital make-up of the electronic states", "method": {"name": "r²SCAN+rVV10, with Löwdin's projections of the states", "program": "our DFT code", "known_error": "In our tests on 61 crystals, our DFT code and VASP agreed within 0.05 eV on a centre and 1 point on a share nine times in ten, but another choice of orbitals often changes a share by 10 to 60% of itself, and typically moves a centre by 0.1 eV, or by 0.3 for an early metal's d and 0.7 for a metal's p."}, "notes": ["Our DFT code projects the states on free atoms' orbitals, made orthogonal by Löwdin's method, and our own script averages over energy, so counts and shares are approximate.", "A shell's centre is the mean energy of the middle 80% of its filled states, over all its element's atoms, and its marks are the means around their 10% and 90% points. Its count includes its share of the bonds, so a formally empty shell has one too.", "Energies are from the valence-band top, and states are counted down to −12 eV, or −17 for Sn 5s, Sn 5p and Se 4p. A shell may have gaps between its marks, so its centre is a mean and needn't be a level. Weight in a distant band can pull a mark far out, and the centre too.", "The shares of the highest filled and the lowest empty state are means over any states that are degenerate with them. Those within 0.3 eV can differ, since a flatter band nearby can outweigh that state.", "These states are calculated without spin–orbit coupling, which would split Se 4p and Sn 5p.", "The remaining notes are on the crystal's structure and ground state.", "r²SCAN+rVV10 puts Cu's and Ag's filled d levels too high, so such a compound's gap is typically 0.6 to 1.1 eV too narrow, and can close."], "caution": "Some of these results are doubtful; see the notes after them.", "values": {"filled_shells": {"Ag 4d": {"electrons_per_atom": 9.9, "centre_eV": -3.13, "lower_mark_eV": -4.1, "upper_mark_eV": -1.3}, "Sn 5s": {"electrons_per_atom": 1.3, "centre_eV": -8.28, "lower_mark_eV": -13.6, "upper_mark_eV": -5.8}, "Sn 5p": {"electrons_per_atom": 2.0, "centre_eV": null, "lower_mark_eV": null, "upper_mark_eV": -1.9}, "Se 4p": {"electrons_per_atom": 4.9, "centre_eV": -2.69, "lower_mark_eV": -4.8, "upper_mark_eV": -0.6}}, "shares_within_0.3_eV_of_the_valence_band_top_percent": {"Se 4p": 71, "Ag 4d": 25, "Sn 5p": 1, "the rest": 3}, "shares_within_0.3_eV_of_the_conduction_band_bottom_percent": {"Se 4p": 30, "Sn 5s": 17, "Ag 4d": 3, "the rest": 49}, "shares_of_the_highest_filled_state_percent": {"Se 4p": 73, "Ag 4d": 25, "the rest": 2}, "shares_of_the_lowest_empty_state_percent": {"Se 4p": 21, "Sn 5s": 18, "Ag 4d": 2, "the rest": 60}}, "structure": {"cell": {"a": 6.074, "c": 11.695}, "sites": [["Ag", "2a", 0, 0, 0], ["Ag", "2c", 0, 0.5, 0.25], ["Mg", "2b", 0, 0, 0.5], ["Sn", "2d", 0, 0.5, 0.75], ["Se", "8g", 0.2378, 0.2527, 0.6245]], "relaxed_in": "r²SCAN+rVV10", "starting_structure": "a calculated one from the Alexandria database"}, "ground_state": {"method": "r²SCAN+rVV10", "program": "our DFT code", "energy_above_hull_meV_per_atom": 19, "magnetic_order": "none"}, "notes_on_the_results": {"notes": ["Part of Sn 5p lies far down, among the s bands, which pull its lower mark down to −12.9 eV, and can pull its centre too, which comes out at −5.35 eV, so neither is given as a value.", "The rest of the states lies in shells that aren't named, such as most elements' outer s, or in no orbital, as between the atoms. At the conduction-band bottom it is so large that the named shells are a poor description. Most metals' empty p shells aren't projected on, so their neighbours' counts and shares take in part of that weight."]}, "run_times": {"this_property": ["Our DFT code, r²SCAN+rVV10 single point with density of states (8 atoms, 6×6×6 k-mesh, 11×11×11 k-mesh for the density of states): 46 s on 16 vCPUs (Intel Xeon)."]}}